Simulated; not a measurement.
{"series": "Loss of OAc from Zn(OAc)Z as a radical, in the gas", "what_changes": "the ligand Z, which stays", "about": "These values are gathered from the members' own records, and the series may have further members that aren't given here. A pair of members is compared in the methods that have both. The methods disagree on it if two put it in opposite orders, each by more than any stated margin, and it's otherwise too close to tell if one is within that margin. Signs are counted likewise. A percentage is null where the mean size is within the margin. Agreement between methods doesn't show that they're right.", "quantities": [{"quantity": "the reaction's enthalpy at 298 K, in kJ/mol", "methods_and_checks": ["Single points, in Gaussian bases, on PBE0-D3(BJ) structures, with shared vibrational and spin–orbit terms. CCSD(T) is in a triple-zeta basis, with MP2's correction to quadruple zeta. A member may never have been made. The check that follows covers only the members that are marked as within it. On 36 measured main-group bond enthalpies (nearly all to H, halogens or alkyls, and none of them to Ga or In), ωB97M-V is off by a mean of 10 kJ/mol (3.1%), and passes the marks that were set beforehand."], "members": [{"member": "ZnMe(OAc) (Z = Me)", "note": "The DFT code warned of OAc in CCSD(T) (other roots, reference not lowest), so that method's value is less sure.", "ωB97M-V": 448.1, "PBE0-D3(BJ)": 418.4, "r²SCAN-D4": 406.9, "ωB97M(2)": 448.8, "CCSD(T)": 463.4}, {"member": "ZnCl(OAc) (Z = Cl)", "note": "The DFT code warned of OAc in CCSD(T) (other roots, reference not lowest), so that method's value is less sure.", "ωB97M-V": 431.0, "PBE0-D3(BJ)": 401.7, "r²SCAN-D4": 390.4, "ωB97M(2)": 431.0, "CCSD(T)": 449.7}, {"member": "Zn(OAc)2 (Z = OAc, acetato)", "note": "The DFT code warned of OAc in CCSD(T) (other roots, reference not lowest), so that method's value is less sure.", "ωB97M-V": 440.1, "PBE0-D3(BJ)": 410.9, "r²SCAN-D4": 397.7, "ωB97M(2)": 438.4, "CCSD(T)": 455.5}], "agreement": {"margin": 4.0, "all methods": {"on_each_member's_sign": {"agree": 3, "disagree": 0}, "on_each_pair's_order": {"agree": 3, "disagree": 0}}, "PBE0-D3(BJ) against ωB97M-V": {"on_each_member's_sign": {"agree": 3, "disagree": 0}, "on_each_pair's_order": {"agree": 3, "disagree": 0}, "mean_difference": -29.4, "mean_absolute_difference_as_percent_of_the_mean_size": 6.7, "mean_absolute_difference_in_changes_between_members_as_percent_of_their_mean_size": 2.9}, "r²SCAN-D4 against ωB97M-V": {"on_each_member's_sign": {"agree": 3, "disagree": 0}, "on_each_pair's_order": {"agree": 3, "disagree": 0}, "mean_difference": -41.4, "mean_absolute_difference_as_percent_of_the_mean_size": 9.4, "mean_absolute_difference_in_changes_between_members_as_percent_of_their_mean_size": 10.5}, "ωB97M(2) against ωB97M-V": {"on_each_member's_sign": {"agree": 3, "disagree": 0}, "on_each_pair's_order": {"agree": 3, "disagree": 0}, "mean_difference": -0.333, "mean_absolute_difference_as_percent_of_the_mean_size": 0.2, "mean_absolute_difference_in_changes_between_members_as_percent_of_their_mean_size": 14.0}, "CCSD(T) against ωB97M-V": {"on_each_member's_sign": {"agree": 3, "disagree": 0}, "on_each_pair's_order": {"agree": 3, "disagree": 0}, "mean_difference": 16.5, "mean_absolute_difference_as_percent_of_the_mean_size": 3.7, "mean_absolute_difference_in_changes_between_members_as_percent_of_their_mean_size": 19.9}}}]}